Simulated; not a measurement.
{"formula": "NiRh3Al4", "space_group": "P4/mmm", "property": "Bader charges", "method": {"name": "r²SCAN, with Bader's analysis of the density", "program": "our DFT code", "known_error": "In our tests on over 100 crystals, our DFT code's and VASP's mean charges of an element differed by 0.01 e in the median, and by about 0.3 e at most, in perchlorates, where our DFT code's match a calculation with all the electrons."}, "notes": ["Sites are numbered by element in the order of the structure's list, and are given only where an element's atoms differ by 0.05 e or more.", "A Bader charge is not an oxidation state: in a salt it's usually smaller, and in an alloy it also counts how the atoms share the space.", "Our own script averages the atoms' charges, and gives any maximum of the density on a bond between two like atoms of a non-metal or metalloid to those atoms.", "Electrons between the atoms, as in an electride, count as an atom's unless the density has a maximum there."], "structure": {"cell": {"a": 2.968, "c": 11.682}, "sites": [["Ni", "1a", 0, 0, 0], ["Rh", "1b", 0, 0, 0.5], ["Rh", "2g", 0, 0, 0.244], ["Al", "2h", 0.5, 0.5, 0.1165], ["Al", "2h", 0.5, 0.5, 0.3717]], "relaxed_in": "r²SCAN", "starting_structure": "a calculated one from the Alexandria database"}, "values": {"mean_charges_e": {"Ni": -1.69, "Rh": -2.13, "Al": 2.02}, "charges_of_unlike_sites_e": {"Rh1": -2.09, "Rh2": -2.15, "Al1": 1.95, "Al2": 2.1}, "mean_basin_volumes_Å3": {"Ni": 17.3, "Rh": 21.5, "Al": 5.3}}, "ground_state": {"method": "r²SCAN", "program": "our DFT code", "energy_above_hull_meV_per_atom": 13, "magnetic_order": "none"}, "run_times": {"this_property": ["Our DFT code, r²SCAN single point with Bader charges (8 atoms, 864 k-points): 21 s on 4 vCPUs (AMD EPYC)."]}}